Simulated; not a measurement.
{"formula": "BiCoPaO5", "space_group": "C2/c", "property": "altermagnetism and spin splitting", "method": {"name": "r²SCAN+U (U = 2.3 eV on Co)", "program": "dft", "known_error": "Its classing of a given order agreed with a second analysis for all 137 antiferromagnets in our tests, so it is as sure as the calculated order and structure."}, "notes": ["In the calculated order, spins are opposed in all of the Co–Co pairs at 4.32 Å and in none at 5.39 Å. The real crystal's pattern can be another.", "The values leave out spin–orbit coupling.", "The remaining notes are on the crystal's structure and ground state.", "Few compounds of Pa have been made, so a missing competing phase is likelier than usual.", "In our tests on oxides, the gap in r²SCAN with a U missed measured ones by 0.5 eV on average, and was about as often too wide as too narrow.", "With spin–orbit coupling a gap in r²SCAN+U is usually too narrow, so it needn't be nearer the real one than the gap without.", "r²SCAN+U can choose the wrong magnetic order, or give one to a crystal that really has none."], "caution": "The crystal's structure or ground state is in some doubt; see the notes after the results.", "values": {"is_altermagnet": false, "largest_spin_moment_within_a_sphere_μB": 2.47}, "structure": {"cell": {"a": 6.903, "b": 9.861, "c": 7.783, "beta": 111.52}, "sites": [["Bi", "4e", 0, 0.3682, 0.25], ["Co", "4e", 0, 0.6892, 0.25], ["Pa", "4a", 0, 0, 0], ["O", "4e", 0, 0.0968, 0.25], ["O", "8f", 0.1365, 0.1819, 0.6449], ["O", "8f", 0.1611, 0.4528, 0.9241]], "relaxed_in": "r²SCAN+U (U = 2.3 eV on Co)", "starting_structure": "a calculated one from the Alexandria database"}, "ground_state": {"method": "r²SCAN+U", "program": "dft", "energy_above_hull_meV_per_atom": 164, "magnetic_order": "antiferromagnetic"}, "notes_on_the_results": {"notes": ["It isn't an altermagnet, since a translation takes one spin's atoms to the other's, which makes the two spins' bands the same at every k-point. None of the orders that were searched is one.", "The remaining notes are on the crystal's structure and ground state.", "The ground state's band edges weren't searched for again with spin–orbit coupling, so its gap with that may be too wide."]}}